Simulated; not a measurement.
{"formula": "BaYSi4", "space_group": "Pbam", "property": "optical response and colour of a metal", "method": {"name": "r²SCAN", "program": "dft", "known_error": "In our tests on 21 metals, its reflectance near 633 nm missed the measured one by 4 percentage points in the median, but by 19 to 28 in copper, TiN and AuAl₂, and in an earlier test by 38 in VN."}, "notes": ["The spectrum is that of independent particles, without local fields or spin–orbit coupling. The free electrons' damping isn't calculated, but taken as 0.1 eV. The transitions between bands are smeared by 0.1 eV, and their lifetimes, which would smooth peaks and dips, are left out.", "A reflectance is a flat surface's at normal incidence, and the colour is that of its mirror reflection in daylight. They and ε are means over polarisations. The film is free-standing and has that mean ε, and the sunlight is AM1.5G. The sphere is far smaller than the wavelength, and a value for a range is a mean over photon energy.", "The lowest plasmon is taken as the first energy at which ε₁ rises through zero with an ε₂ under 2, or under 5 if that zero is sharp. The strongest peak of energy loss can lie far higher. Over 8 eV ε₁ often grazes zero, so the plasmon can be many eV wide, and another zero could have counted. Its energy hasn't been tested against measurement."], "values": {"unscreened_plasma_energy_of_free_electrons_eV": 2.44, "least_unscreened_plasma_energy_over_polarisations_eV": 2.25, "polarisation_of_plasmon_and_onset": "along a", "lowest_plasmon_eV": 13.08, "interband_onset_eV": null, "reflectance_percent": {"450 nm": 45, "550 nm": 48, "633 nm": 54, "650 nm": 55}, "permittivity_at_633_nm": {"ε1": -4.3, "ε2": 14}, "interband_ε2": {"0.5 eV": 109, "0.75 eV": 59, "1 eV": 39, "1.25 eV": 28, "1.5 eV": 21, "2 eV": 14, "3 eV": 9.6, "5 eV": 7.4}, "plasmonic_quality_−ε1/ε2_at_633_nm": 0.3, "colour_CIELAB": {"L*": 76, "a*": 2, "b*": 5, "C*": 6}, "sunlight_absorbed_by_an_opaque_piece_percent": 41, "daylight_through_a_10_nm_film_percent": 33, "width_of_hyperbolic_range_eV": 0.0, "absorption_of_a_small_sphere_in_water_um2_per_um3": {"400 to 700 nm": 21, "700 to 1350 nm": 5.9}, "mean_interband_ε2_from_800_to_2500_nm": 45}, "structure": {"cell": {"a": 7.989, "b": 15.414, "c": 4.461}, "sites": [["Ba", "4g", 0.1202, 0.1508, 0], ["Y", "4g", 0.1289, 0.4123, 0], ["Si", "4h", 0.0295, 0.6936, 0.5], ["Si", "4h", 0.1204, 0.5455, 0.5], ["Si", "4h", 0.1292, 0.9578, 0.5], ["Si", "4h", 0.2275, 0.8084, 0.5]], "relaxed_in": "r²SCAN", "starting_structure": "a calculated one from the Alexandria database"}, "ground_state": {"method": "r²SCAN", "program": "dft", "energy_above_hull_meV_per_atom": 94, "magnetic_order": "none"}, "notes_on_the_results": {"notes": ["The free electrons' plasma energy is 2.44 eV (2.6 along a, 2.3 along b and 2.4 along c). The plasmon is given for light polarised along a, where the crystal conducts best. That polarisation's ε₁ first rises through zero at 3.20 eV, but with an ε₂ of 11 that is too damped to count as a plasmon. The lowest zero that is sharp, or has little loss, is the plasmon at 13.08 eV.", "For light polarised along a, the ε₂ of the transitions between bands is already over 1 at 0.3 eV, the lowest energy that is looked at, so no onset is given. A clear window, in which it stays under 1 just above the plasmon, is looked for only where the plasmon lies under 5 eV.", "At 633 nm, by axis, ε is −7.8 + 17i along a, −2.8 + 16i along b and −2.3 + 9.2i along c. Depending on the polarisation, it reflects 62% along a, 54% along b and 47% along c, a contrast of 15 points.", "The absorption of a small sphere of it in water has no strong, clear peak between 0.5 and 5 eV, but rises to 62 μm² per μm³ by 5 eV. The sphere's plasmon needs ε₁ near −3.5 and a small ε₂.", "From 3.43 eV to 5.87 eV, ε₁ is negative for one polarisation and positive for another, and that is the widest of several such stretches. But to count as hyperbolic it has to be larger in size than ε₂ in both, and no such range is 0.05 eV wide. Within that stretch it comes nearest at 4.50 eV, where ε is −5.6 + 10i along a, −6.1 + 10i along b and 4.3 + 7.5i along c."]}, "run_times": {"this_property": ["r²SCAN single point with independent-particle optics (24 atoms, 112 k-points, 56-point k-mesh for the optics, 270 bands, k·p interpolation between the k-points): 68 s on 16 vCPUs (AMD EPYC)."]}}